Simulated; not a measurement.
{"material": "amorphous Ti₇₂Ta₂₁Lu₇ oxide", "nominal_atomic_percent": {"Lu": 2.28, "O": 67.43, "Ta": 6.84, "Ti": 23.45}, "how_its_cells_were_made": "The learned potential PET-MAD-S 1.6 cooled 6 melts of about 100 atoms (starting temperature 3000 to 3200 K) at 66 to 71 K/ps, with its pressure corrected to DFT's, to 45% of their starting temperature, and then to 300 K in a few ps. VASP, in r²SCAN+rVV10 without spin, then relaxed each glass's atoms and volume at 0 K. Springs kept the hot anions from pairing. So fast a quench leaves more disorder than a real glass has, and the composition may really crystallise or unmix.", "cell": "Number 1 of 5. One cell's values scatter about the glass's.", "atoms_in_the_cell": {"Lu": 3, "O": 68, "Ta": 7, "Ti": 23}, "structure": {"method": "A learned potential's quench, last relaxed in r²SCAN+rVV10 by our DFT code.", "cubic_cell_side_angstrom": 10.563, "positions_angstrom": {"Lu": [[4.39, 5.98, 9.8], [8.98, 9.82, 7.08], [3.13, 8.1, 4.36]], "O": [[2.67, 5.86, 8.22], [1.15, 9.63, 1.1], [0.19, 8.08, 10.04], [3.61, 3.99, 5.52], [3.95, 6.05, 3.86], [3.97, 0.02, 1.23], [5.62, 7.34, 8.5], [2.15, 0.51, 9.23], [3.03, 8.13, 2.1], [8.1, 8.82, 10.45], [1.57, 5.79, 1.91], [8.1, 7.79, 7.81], [4.65, 1.84, 9.97], [0.23, 3.77, 1.9], [9.86, 6.8, 4.38], [4.16, 0.48, 7.34], [0.62, 1.12, 3.13], [6.79, 6.21, 5.07], [2.53, 3.43, 3.35], [8.5, 2.35, 3.03], [2.32, 8.53, 8.15], [0.49, 4.71, 4.3], [0.15, 2.76, 8.77], [5.75, 2.4, 7.53], [8.63, 5.19, 2.38], [9.55, 4.93, 6.64], [8.27, 3.59, 8.38], [5.96, 2.13, 2.12], [2.61, 9.65, 5.76], [5.36, 10.0, 9.8], [5.28, 7.75, 0.33], [7.81, 7.92, 3.3], [6.11, 4.49, 9.96], [8.71, 1.42, 7.44], [2.89, 2.86, 8.0], [5.08, 2.05, 4.9], [6.34, 9.94, 1.8], [2.21, 2.04, 1.02], [0.61, 10.52, 6.82], [7.7, 3.08, 5.5], [4.87, 4.97, 7.63], [1.01, 8.87, 3.91], [6.14, 4.22, 3.61], [7.25, 5.58, 7.46], [9.57, 10.5, 9.12], [9.29, 9.83, 2.07], [6.91, 9.98, 7.98], [2.34, 4.02, 10.12], [6.86, 8.79, 5.69], [7.14, 1.31, 9.95], [9.62, 9.92, 4.91], [2.47, 6.99, 10.35], [8.39, 6.02, 10.01], [4.45, 7.2, 6.15], [10.34, 7.37, 2.01], [0.21, 5.49, 9.02], [1.46, 4.49, 6.57], [2.01, 6.7, 5.6], [7.03, 0.47, 4.21], [10.56, 2.4, 5.49], [3.95, 4.52, 1.59], [9.9, 1.15, 0.51], [6.39, 5.88, 1.66], [2.76, 0.01, 3.56], [10.48, 7.22, 7.29], [2.38, 1.65, 5.57], [8.61, 3.28, 0.36], [5.06, 8.61, 3.51]], "Ta": [[6.8, 2.35, 3.98], [9.68, 8.64, 3.43], [9.05, 1.92, 9.42], [6.32, 7.17, 6.58], [1.13, 0.08, 4.88], [5.78, 0.91, 0.78], [9.02, 6.07, 8.18]], "Ti": [[1.63, 3.32, 5.04], [10.47, 5.53, 2.75], [9.76, 9.61, 0.18], [6.37, 4.05, 8.2], [2.17, 0.37, 1.93], [9.96, 2.14, 2.07], [2.22, 3.98, 1.49], [9.15, 2.98, 6.53], [1.5, 7.68, 1.16], [1.31, 7.21, 8.84], [5.71, 0.67, 8.41], [2.87, 2.04, 9.72], [4.7, 8.85, 1.62], [0.31, 6.06, 5.73], [4.09, 2.2, 6.38], [4.23, 4.43, 3.49], [6.6, 8.62, 9.46], [2.31, 10.19, 7.56], [3.38, 5.63, 6.52], [7.16, 5.94, 3.24], [1.4, 4.1, 8.48], [7.65, 4.84, 0.57], [6.67, 9.3, 3.9]]}}, "density": {"method": "The volume that VASP's r²SCAN+rVV10 gave after the learned potential's quench.", "known_error": "It was 4% from the measured density (root mean square) in 45 oxide glasses and dense films.", "g_per_cm3": 5.61}, "thermal_conductivity": {"method": "Calculated by the harmonic theory of Allen and Feldman, in r²SCAN+rVV10 without spin, by our plane-wave PAW DFT code. That relaxed the cell's atoms again at its volume, to 0.003 eV/Å, and found its force constants by perturbation theory, at 500 eV and Γ. They were interpolated to 4×4×4 wavevectors, with the long-ranged forces of the Born charges. A mode's diffusivity sums its couplings to the others by the heat flux, and we gave that sum's delta function a Gaussian's standard deviation of 1.2 meV, which is four spacings of the lower half of the modes. The modes have Bose–Einstein statistics, and the structure is frozen at every temperature. Anharmonicity, the long free paths of sound waves, any electrons' heat and a film's interfaces are left out.", "known_error": "It usually reads low, and it failed its check on films. For about 55 bulk oxide glasses at room temperature, it gave a median 0.8 of the measured value, and 0.65 to 1.1 for eight in ten. About a quarter of those were measured as diffusivities, which we multiplied by our own heat capacities. For 19 oxide and nitride films the median was 0.8 too, but that range was 0.5 to 1.6, and it predicted the changes between one laboratory's films no better than assuming none. In–Zn and In–Ga–Zn oxides read 0.45 to 0.75, and no oxide of Hf or Zr could be checked. Other temperatures are nearly unchecked, and the cold values can be much lower still, as Si₃N₄'s was at 100 K.", "at_300_k_w_per_m_k": 1.04, "along_x_y_and_z_at_300_k_w_per_m_k": [1.03, 0.988, 1.11], "by_temperature_w_per_m_k": {"100 K": 0.459, "150 K": 0.678, "200 K": 0.841, "250 K": 0.958, "300 K": 1.04, "400 K": 1.15, "500 K": 1.21, "600 K": 1.25}}, "dielectric_response": {"method": "Perturbation theory in r²SCAN+rVV10 by our DFT code, on a shifted 2×2×2 mesh, with the ions' part from the harmonic modes at Γ. One soft mode can dominate that part in a cell.", "known_error": "These weren't themselves checked against measurements. In 356 oxide cells both constants were a median 2% above those of a method in VASP, whose static constant erred by about 25% against measured oxides. That one was 1.6 to 1.8 times too high for five of nine films with much La or Zr, and only 0.4 to 0.6 of the four highest measured constants, those of Nb₂O₅, SrTa₂O₆, LaLuO₃ and a bismuth borate.", "electronic_dielectric_constant": 5.29, "static_dielectric_constant": 30.4, "mean_born_charges_e": {"Lu": 4.36, "O": -2.63, "Ta": 6.69, "Ti": 5.17}}, "notes_on_the_results": {"remarks": ["One melt gave no relaxation. The relaxation stalled."]}, "run_times": ["r²SCAN+rVV10 relaxation, perturbation theory with a field and Allen–Feldman sums in our DFT code (101 atoms): 567 s on 16 vCPUs (AMD EPYC)."]}